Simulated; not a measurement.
{"formula": "La6Co13Bi", "space_group": "I4/mcm", "property": "orbital make-up of the electronic states", "method": {"name": "r²SCAN, with Löwdin's projections of the states", "program": "our DFT code", "known_error": "In our tests on 61 crystals, our DFT code and VASP agreed within 0.05 eV on a centre and 1 point on a share nine times in ten, but another choice of orbitals often changes a share by 10 to 60% of itself, and typically moves a centre by 0.1 eV, or by 0.3 for an early metal's d and 0.7 for a metal's p."}, "notes": ["Our DFT code projects the states on free atoms' orbitals, made orthogonal by Löwdin's method, and our own script averages over energy, so counts and shares are approximate.", "A shell's centre is the mean energy of the middle 80% of its filled states, over all its element's atoms, and its marks are the means around their 10% and 90% points. Its count includes its share of the bonds, so a formally empty shell has one too.", "Energies are from the Fermi level, and states are counted down to −12 eV, or −17 for La 5d, Bi 6s and Bi 6p. A shell may have gaps between its marks, so its centre is a mean and needn't be a level. Weight in a distant band can pull a mark far out, and the centre too.", "Densities of states are of both spins, and are converged to about 5%, except beside narrow peaks and in dips. Those at the Fermi level are averaged over about 0.1 eV, so beside a steep edge they take in its tail.", "The rest of the states lies in shells that aren't named, such as most elements' outer s, or in no orbital, as between the atoms. Most metals' empty p shells aren't projected on, so their neighbours' counts and shares take in part of that weight.", "The d shell of La is wide enough to take in part of the neighbours' states, so its weight in the filled states and at the Fermi level can be too high.", "The f shell of La is empty in the free atom, so its count is mixed in from other states, and its weight in the filled states and at the Fermi level depends much on the projection.", "These states are calculated without spin–orbit coupling, which would split Bi 6p.", "The remaining notes are on the crystal's structure and ground state.", "r²SCAN puts the magnetic metals Cr, Fe and Co too low in energy beside many of their compounds, so one that has been made can seem unstable, most of all where that element is among its competing phases.", "r²SCAN can give a metal moments that are too large, or that the real one lacks, and can choose the wrong order."], "structure": {"cell": {"a": 7.995, "c": 23.976}, "sites": [["La", "8f", 0, 0, 0.1011], ["La", "16l", 0.1539, 0.6539, 0.1807], ["Co", "4d", 0, 0.5, 0], ["Co", "16k", 0.0636, 0.2108, 0], ["Co", "16l", 0.1133, 0.6133, 0.4146], ["Co", "16l", 0.1787, 0.6787, 0.0539], ["Bi", "4a", 0, 0, 0.25]], "relaxed_in": "r²SCAN", "starting_structure": "a calculated one from the Materials Project"}, "values": {"filled_shells": {"La 5d": {"electrons_per_atom": 2.4, "centre_eV": -1.77, "lower_mark_eV": -4.4, "upper_mark_eV": -0.4}, "La 4f": {"electrons_per_atom": 0.2, "centre_eV": -1.36, "lower_mark_eV": -3.4, "upper_mark_eV": -0.3}, "Co 3d": {"electrons_per_atom": 7.7, "centre_eV": -2.6, "lower_mark_eV": -4.5, "upper_mark_eV": -0.8}, "Bi 6s": {"electrons_per_atom": 1.6, "centre_eV": -11.02, "lower_mark_eV": -11.1, "upper_mark_eV": -10.5}, "Bi 6p": {"electrons_per_atom": 3.7, "centre_eV": -2.63, "lower_mark_eV": -3.3, "upper_mark_eV": -1.3}}, "states_at_the_fermi_level_per_eV_per_atom": 0.7, "mean_states_per_eV_per_atom_in_ranges_from_the_fermi_level": {"−1.5 to 0 eV": 1.04, "−0.3 to 0 eV": 0.94, "0 to 0.3 eV": 0.82, "0 to 1.5 eV": 1.2}, "shares_at_the_fermi_level_percent": {"Co 3d": 65, "La 5d": 21, "La 4f": 2, "Bi 6p": 1, "the rest": 10}, "states_at_the_fermi_level_per_eV_per_atom_of_its_element": {"La 5d": 0.48, "La 4f": 0.056, "Co 3d": 0.71, "Bi 6s": 0.013, "Bi 6p": 0.12}}, "ground_state": {"method": "r²SCAN", "program": "our DFT code", "energy_above_hull_meV_per_atom": 19, "magnetic_order": "ferromagnetic"}, "notes_on_the_results": {"notes": ["Within 1.5 eV of the Fermi level the density of states, per eV and atom and averaged over about 0.1 eV, is highest (1.44) at +1.15 eV. Within 1.5 eV of the Fermi level it is lowest (0.69) at +0.05 eV."]}, "run_times": {"this_property": ["Our DFT code, r²SCAN single point with density of states (40 atoms, 5×5×5 k-mesh, 9×9×9 k-mesh for the density of states, spin-polarised): 11 min on 16 vCPUs (AMD EPYC)."]}}